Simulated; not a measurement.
{"formula": "C13H11ClO3", "space_group": "P2_1", "property": "effective masses", "method": {"name": "r²SCAN+rVV10 without spin–orbit coupling or phonons, as the bare bands' conductivity masses, averaged over each edge's carriers at 300 K", "program": "The DFT code and BoltzTraP2 26.3.1"}, "notes": ["A carrier's mass is the harmonic mean over directions.", "The distance to the next band is the least at one k-point, among the states within 0.1 eV of the edge.", "A density-of-states mass gives the effective density of states at 300 K, and can lie under the conductivity mass where a band isn't parabolic.", "Values are capped at 50 mₑ. A heavier mass is only rough, and the interpolation's noise can make it far too light.", "Coordinates of k are in the reciprocal axes of the conventional cell.", "The remaining notes are on the crystal's structure and ground state.", "In a crystal of molecules, the gap in r²SCAN+rVV10 was typically 35 to 45% narrower than by G₀W₀ in our tests."], "caution": "Some of these results are doubtful; see the notes after them.", "structure": {"cell": {"a": 5.863, "b": 5.088, "c": 18.035, "beta": 94.36}, "sites": [["C", "2a", 0.0014, 0, 0.3207], ["C", "2a", 0.0147, 0.6554, 0.1294], ["C", "2a", 0.0588, 0.3449, 0.2323], ["C", "2a", 0.0878, 0.8566, 0.0852], ["C", "2a", 0.0909, 0.878, 0.3944], ["C", "2a", 0.1463, 0.2095, 0.2928], ["C", "2a", 0.1541, 0.5531, 0.1897], ["C", "2a", 0.2732, 0.1992, 0.4657], ["C", "2a", 0.3066, 0.9577, 0.1009], ["C", "2a", 0.3744, 0.6608, 0.2033], ["C", "2a", 0.3808, 0.2468, 0.3318], ["C", "2a", 0.4164, 0.098, 0.4048], ["C", "2a", 0.45, 0.8611, 0.1593], ["H", "2a", 0.0222, 0.4332, 0.9607], ["H", "2a", 0.0013, 0.6953, 0.4054], ["H", "2a", 0.1135, 0.7863, 0.7879], ["H", "2a", 0.1551, 0.0739, 0.8829], ["H", "2a", 0.2469, 0.4109, 0.4641], ["H", "2a", 0.3463, 0.1404, 0.5209], ["H", "2a", 0.415, 0.4542, 0.3434], ["H", "2a", 0.3809, 0.4424, 0.8285], ["H", "2a", 0.4021, 0.5834, 0.5776], ["H", "2a", 0.491, 0.593, 0.2483], ["H", "2a", 0.5094, 0.1775, 0.2953], ["O", "2a", 0.0566, 0.0679, 0.4508], ["O", "2a", 0.182, 0.4258, 0.7089], ["O", "2a", 0.3273, 0.834, 0.3958], ["Cl", "2a", 0.4047, 0.2105, 0.0473]], "relaxed_in": "r²SCAN+rVV10", "starting_structure": "a measured one from the Crystallography Open Database"}, "values": {"electron_mass_mₑ": 4.7, "electron_masses_by_direction_mₑ": {"along b": 1.9, "along a": 8.9, "normal to the ab plane": "over 50"}, "electron_density_of_states_mass_mₑ": 6.8, "effective_density_of_conduction_states_at_300_K_per_cm3": 4.4e+20, "conduction_bottom_at": "zone-boundary point k = (0.5, 0.5, 0)", "distance_to_the_next_conduction_band_eV": 0.0, "hole_mass_mₑ": 12, "hole_masses_by_direction_mₑ": {"at 12° from the normal to the ab plane": 8.4, "along b": 9.3, "at 12° from a": "over 50"}, "hole_density_of_states_mass_mₑ": 8.5, "effective_density_of_valence_states_at_300_K_per_cm3": 6.2e+20, "valence_top_at": "zone-boundary point k = (0.5, 0, 0)", "distance_to_the_next_valence_band_eV": 0.0}, "ground_state": {"method": "r²SCAN+rVV10", "program": "dft", "energy_above_hull_meV_per_atom": 268, "magnetic_order": "none"}, "notes_on_the_results": {"notes": ["Electrons, whose edge lies at the zone-boundary point k = (0.5, 0.5, 0): 1.91 mₑ along b, 8.89 along a and 750 normal to the ab plane, with a harmonic mean of 4.70. Their density-of-states mass, with all bands and valleys, is 6.76 mₑ. Two bands meet at the edge, to within 5 meV.", "Holes, whose edge lies at the zone-boundary point k = (0.5, 0, 0): 8.36 mₑ at 12° from the normal to the ab plane, 9.34 along b and 62 at 12° from a, with a harmonic mean of 12.4. Their density-of-states mass, with all bands and valleys, is 8.46 mₑ. At the edge's own wavevector, the next band lies 0.12 eV lower. Among the states within 0.1 eV of the edge, that vertical distance falls to zero.", "HSE06 puts the valence top at zone-boundary point k = (0, 0, 0.5), so the holes' masses may differ from these."], "on_the_method": {"known_error": "We have no test on crystals of molecules or on bands as narrow as its electrons' and holes', whose masses depend strongly on the functional, and whose real carriers often hop as small polarons."}}, "run_times": {"this_property": ["r²SCAN+rVV10 single point with band energies, 6 runs (56 atoms, 18 k-points): from 9 s (bands at 1 k-point) to 1.9 min (bands at 320 k-points) on 16 vCPUs (AMD EPYC), summing to 6.7 min.", "BoltzTraP2, band interpolation and Boltzmann transport (56 atoms, 6 bands, 405 irreducible k-points): 3 s on 4 vCPUs (AMD EPYC).", "Together these used 1.8 vCPU-hours."]}}